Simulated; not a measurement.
{"formula": "RuAl5", "space_group": "P-62m", "property": "electric field gradients and quadrupole couplings", "method": {"name": "r²SCAN", "program": "dft", "known_error": "In our tests on 74 crystals, 83 quadrupole couplings of various elements lay typically 10% from the measured ones, and within 25% four times in five, though small ones can be far off."}, "notes": ["The gradients are for atoms at rest. Vzz is the tensor's principal value of largest size. A coupling is the size of eQVzz/h, for the isotope's tabulated quadrupole moment Q (Stone, IAEA, INDC(NDS)-0833, 2021). A site's number counts its element's sites in the structure's order."], "caution": "Some of these results are doubtful; see the notes after them.", "structure": {"cell": {"a": 4.748, "c": 4.493}, "sites": [["Ru", "1a", 0, 0, 0], ["Al", "2c", "1/3", "2/3", 0], ["Al", "3g", 0.3186, 0, 0.5]], "relaxed_in": "r²SCAN", "starting_structure": "a calculated one from the Alexandria database"}, "values": {"sites": {"Ru": {"Vzz_1e21_V_per_m2": -0.44, "asymmetry": 0.0, "isotope": "101Ru", "quadrupole_coupling_size_MHz": 4.89, "highest_NQR_line_MHz": 1.47}, "Al1": {"Vzz_1e21_V_per_m2": 2.42, "asymmetry": 0.0, "Vzz_axis": "along c", "isotope": "27Al", "quadrupole_coupling_size_MHz": 8.57, "highest_NQR_line_MHz": 2.57}, "Al2": {"Vzz_1e21_V_per_m2": 0.88, "asymmetry": 0.46, "Vzz_axis": "at right angles to c (towards a neighbouring Al)", "isotope": "27Al", "quadrupole_coupling_size_MHz": 3.14, "highest_NQR_line_MHz": 0.906}}}, "ground_state": {"method": "r²SCAN", "program": "dft", "energy_above_hull_meV_per_atom": 69, "magnetic_order": "none"}, "notes_on_the_results": {"notes": ["By Löwdin's projections, Al1's p orbital along the axis of Vzz holds 0.58 electrons, and the two across it 0.75 each on average; Al2's p orbital along the axis of Vzz holds 0.69 electrons, and the two across it 0.74 each on average. These counts move charge from anions to cations, so they compare only between sites with like neighbours, and to about 0.03 electron. In our tests an imbalance of under 0.2 electron followed the gradient poorly.", "At Ru, a coarser mesh of k-points may change the gradient by up to a quarter, or by 0.04 × 10²¹ V/m² where it is small.", "The remaining notes are on the crystal's structure and ground state.", "Another structure of this formula, one from Alexandria in space group I4/mcm, lies 11 meV per atom below the crystal."]}, "run_times": {"this_property": ["r²SCAN single point with electric field gradients, 2 runs (6 atoms): 16 s (14×14×14 k-mesh) and 23 s (5,202 k-points) on 4 vCPUs (Intel Xeon).", "r²SCAN single point (6 atoms, 11×11×11 k-mesh): 9 s on 4 vCPUs (AMD EPYC).", "Together these used 3.2 vCPU-minutes."]}}